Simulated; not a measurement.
{"formula": "TiGe", "space_group": "Cmcm", "property": "Bader charges", "method": {"name": "r²SCAN, with Bader's analysis of the density", "program": "our DFT code", "known_error": "In our tests on over 100 crystals, our DFT code's and VASP's mean charges of an element differed by 0.01 e in the median, and by about 0.3 e at most, in perchlorates, where our DFT code's match a calculation with all the electrons."}, "notes": ["A Bader charge is not an oxidation state: in a salt it's usually smaller, and in an alloy it also counts how the atoms share the space.", "Our own script averages the atoms' charges, and gives any maximum of the density on a bond between two like atoms of a non-metal or metalloid to those atoms.", "Electrons between the atoms, as in an electride, count as an atom's unless the density has a maximum there."], "structure": {"cell": {"a": 3.62, "b": 9.571, "c": 3.688}, "sites": [["Ti", "4c", 0, 0.1385, 0.25], ["Ge", "4c", 0, 0.406, 0.25]], "relaxed_in": "r²SCAN", "starting_structure": "a calculated one from the Open Quantum Materials Database"}, "values": {"mean_charges_e": {"Ti": 1.26, "Ge": -1.26}, "mean_basin_volumes_Å3": {"Ti": 11.1, "Ge": 20.8}}, "ground_state": {"method": "r²SCAN", "program": "our DFT code", "energy_above_hull_meV_per_atom": 39, "magnetic_order": "none"}, "run_times": {"this_property": ["Our DFT code, r²SCAN single point with Bader charges (4 atoms, 3,234 k-points): 23 s on 4 vCPUs (AMD EPYC)."]}}